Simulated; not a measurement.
{"material": "amorphous Ge₃₁Sb₁₁S₅₈", "family": "selector and phase-change alloys", "design": {"base": "S", "second": "Sb", "second_percent": 11, "third": "Ge", "third_percent": 31, "fourth": null, "fourth_percent": 0}, "nominal_atomic_percent": {"Ge": 31.0, "S": 58.0, "Sb": 11.0}, "method": "One cell of this glass, which learned potentials quenched from the melt and DFT then relaxed. One cell's values scatter about the glass's. The melts were cooled under a load, which was chosen to bring six trial glasses near their measured densities. So fast a quench leaves more disorder than a real glass has, and the composition may really crystallise or unmix. VASP then calculated the cells in r²SCAN+rVV10 at one k-point, without spin. A cell counts as relaxed if no force is over 0.15 eV/Å. A learned potential proposes how the ions follow a strain or a field, and directions in which it slides are pinned. That can leave one cell's modulus a fifth too high. The moduli are Voigt's averages, an upper bound. Neighbours are counted within 0.4 Å of the sum of their covalent radii but not across four-membered rings, and their means are over the atoms. The mean bond length averages each kind of bond's median. The formation energy is from the elements' crystals and molecules, whose runs had their own cutoff and k-meshes, with no correction. The electrons' responses are plain r²SCAN's. The spectrum is of independent electrons on a finer mesh, with the empty bands raised by HSE06's shift. Tauc's line is fitted where α is 100,000 to 400,000 per cm. The index is at 1550 nm, from that spectrum alone. The index leaves out the defects' absorption, below the Tauc gap or under 0.25 eV in r²SCAN. A nearly gapless cell's index can be a fifth from the others'.", "check_against_measurements": {"summary": "Against measurements on chalcogenide films and glasses, this method's mean error, and its root-mean-square error in a change, were: density 3% low and 4% (32 cases, and 1 with no value); Young's modulus 14% low and 20% (32 cases); index 7% high and 11% (18 cases); dielectric constant κ 4% high and 24% (8 cases, and 2 with no value); Tauc gap 22% low and 29% (27 cases). Over amorphous materials of all sorts, they were 1% high and 2% for 50 bond lengths, and 1% high and 13% for 53 coordination numbers. Between like materials the Tauc gap did no better than predicting no change. There were too few cases to judge dielectric constant κ. No formation energy or thermal conductivity was compared.", "properties": {"density": {"bar": "met", "least_change_taken_as_resolved": "10%"}, "Young's modulus": {"bar": "missed, with an error in a change of 20%, against a bar of 13% and 44% for predicting no change", "least_change_taken_as_resolved": "22%"}, "refractive index": {"bar": "missed, with an error in a change of 11%, against a bar of 3.5% and 22% for predicting no change", "least_change_taken_as_resolved": "13%"}, "mean bond length": {"bar": "missed, with an error in a change of 2.7% among films, against a bar of 2% and 22% for predicting no change", "least_change_taken_as_resolved": "4%"}, "mean coordination number": {"bar": "missed, with an error in a change of 13% (15% among films), against a bar of 10% and 69% for predicting no change", "least_change_taken_as_resolved": "17%"}}, "failed": {"Tauc gap, between like materials": "an error in a change of 29%, against a bar of 9% and 24% for predicting no change"}}, "atoms_in_the_cell": {"Ge": 30, "S": 56, "Sb": 10}, "density_g_per_cm3": 3.428, "youngs_modulus_gpa": 21.949, "mean_coordination": 2.729, "mean_bond_length_angstrom": 2.321, "formation_energy_ev_per_atom": -0.231, "bulk_modulus_gpa": 16.697, "shear_modulus_gpa": 8.568, "failures": [], "structure_from_the_learned_potential": {"cubic_cell_side_angstrom": 13.499, "positions_angstrom": {"Ge": [[11.145, 9.369, 10.14], [7.736, 8.279, 10.258], [13.313, 5.04, 2.649], [1.443, 1.158, 9.702], [5.975, 3.842, 7.94], [12.239, 8.406, 6.656], [7.176, 0.707, 8.48], [4.115, 10.977, 10.278], [2.421, 10.027, 1.679], [8.92, 2.77, 6.585], [8.704, 13.135, 2.253], [6.805, 10.956, 8.129], [13.034, 11.383, 5.121], [3.915, 7.234, 7.753], [6.995, 6.851, 3.176], [5.073, 2.764, 0.546], [10.0, 5.765, 3.053], [12.698, 12.806, 7.884], [2.418, 13.099, 7.037], [8.236, 10.404, 3.644], [1.183, 4.761, 10.633], [13.126, 8.174, 1.277], [10.298, 7.97, 1.936], [2.151, 7.906, 9.449], [5.749, 9.343, 1.16], [2.938, 12.175, 3.9], [13.386, 7.274, 8.641], [10.595, 1.252, 0.323], [11.111, 11.196, 1.01], [11.04, 5.428, 5.274]], "S": [[6.906, 7.426, 0.986], [4.921, 3.169, 6.129], [3.739, 8.518, 0.764], [9.515, 1.826, 2.195], [2.564, 2.953, 10.412], [2.951, 12.224, 1.397], [7.919, 4.667, 7.266], [10.93, 3.228, 5.815], [0.09, 4.985, 8.741], [4.794, 2.46, 2.748], [12.32, 10.898, 11.275], [5.655, 8.494, 11.065], [5.861, 10.356, 3.135], [6.045, 2.334, 9.615], [11.413, 7.629, 0.002], [10.191, 2.61, 12.134], [7.037, 3.64, 13.365], [12.052, 7.398, 10.48], [12.052, 8.753, 3.137], [11.449, 12.935, 6.101], [4.61, 10.68, 7.914], [9.499, 12.787, 13.428], [2.143, 9.882, 10.441], [0.542, 1.267, 7.647], [2.461, 6.507, 11.231], [3.563, 4.268, 13.424], [8.298, 8.143, 4.442], [11.363, 4.481, 1.767], [0.643, 9.913, 0.369], [0.793, 13.235, 4.199], [2.174, 9.937, 3.861], [6.181, 11.049, 13.242], [11.075, 9.97, 8.027], [1.111, 6.555, 1.649], [7.834, 1.62, 4.99], [12.675, 0.742, 0.896], [8.054, 6.108, 10.579], [13.473, 4.257, 12.454], [9.171, 9.599, 11.263], [4.687, 5.366, 8.998], [2.518, 6.35, 6.239], [9.283, 1.444, 8.34], [7.677, 11.744, 6.267], [7.701, 8.861, 8.076], [3.143, 13.277, 9.32], [4.862, 0.837, 12.943], [7.294, 12.385, 9.807], [13.433, 0.691, 11.245], [1.099, 3.171, 2.445], [9.091, 9.819, 1.401], [0.837, 11.32, 7.312], [10.554, 6.744, 6.925], [13.257, 5.473, 4.829], [10.775, 12.244, 3.183], [7.979, 4.851, 3.063], [5.045, 6.744, 4.182]], "Sb": [[6.142, 0.214, 6.047], [5.703, 6.015, 11.335], [5.602, 8.397, 6.039], [12.093, 0.892, 3.351], [11.512, 12.967, 10.293], [5.485, 12.74, 1.362], [3.297, 4.429, 3.213], [7.858, 1.752, 12.053], [1.625, 2.697, 13.343], [2.522, 3.887, 6.006]]}}, "structure_relaxed_by_dft": {"cubic_cell_side_angstrom": 13.599, "positions_angstrom": {"Ge": [[11.332, 9.554, 10.297], [7.907, 8.479, 10.381], [13.349, 4.99, 2.762], [1.436, 1.207, 9.801], [6.108, 3.978, 8.001], [12.342, 8.444, 6.799], [7.186, 0.749, 8.552], [4.207, 10.946, 10.494], [2.313, 9.92, 1.391], [9.041, 2.782, 6.701], [8.101, 0.315, 0.964], [6.857, 11.025, 8.209], [12.93, 11.463, 4.989], [3.816, 7.413, 7.613], [7.005, 7.077, 3.348], [5.11, 2.835, 0.589], [10.016, 5.803, 3.209], [12.981, 12.897, 7.887], [2.621, 13.06, 7.273], [8.252, 10.549, 3.666], [1.216, 4.817, 10.746], [13.142, 8.018, 1.186], [10.319, 7.977, 2.045], [2.225, 7.918, 9.483], [5.773, 9.422, 1.135], [2.788, 11.963, 3.678], [13.509, 7.367, 8.806], [10.809, 1.162, 0.355], [11.306, 11.16, 1.216], [11.119, 5.472, 5.402]], "S": [[7.018, 7.548, 1.102], [5.229, 3.507, 6.02], [3.825, 8.516, 0.577], [9.554, 1.676, 2.131], [2.589, 3.002, 10.533], [2.794, 12.102, 1.238], [8.132, 4.693, 7.433], [11.048, 3.265, 5.909], [0.022, 5.064, 8.917], [4.8, 2.48, 2.804], [12.557, 11.139, 11.31], [5.82, 8.624, 11.245], [5.854, 10.438, 3.107], [5.915, 2.344, 9.521], [11.318, 7.45, 0.074], [10.297, 2.476, 12.263], [7.053, 3.744, 13.557], [12.28, 7.606, 10.703], [12.193, 8.721, 3.095], [11.574, 13.028, 6.202], [4.635, 10.776, 8.133], [9.827, 12.718, 13.511], [2.194, 9.874, 10.506], [0.721, 1.228, 7.665], [2.54, 6.527, 11.29], [3.561, 4.356, 0.049], [8.395, 8.355, 4.534], [11.37, 4.417, 1.959], [0.612, 9.536, 0.006], [0.814, 13.288, 4.221], [1.954, 9.754, 3.555], [6.249, 11.184, 13.393], [11.231, 10.044, 8.144], [1.044, 6.445, 1.669], [8.019, 1.634, 5.065], [12.888, 0.722, 0.954], [8.25, 6.297, 10.707], [0.022, 4.337, 12.593], [9.367, 9.773, 11.435], [4.926, 5.578, 9.02], [2.497, 6.179, 6.261], [9.315, 1.441, 8.459], [7.657, 11.799, 6.291], [7.791, 8.989, 8.222], [3.093, 13.36, 9.625], [4.871, 0.892, 13.115], [7.314, 12.529, 9.863], [13.274, 1.052, 11.13], [1.088, 3.14, 2.537], [9.233, 9.88, 1.472], [0.945, 11.373, 7.422], [10.661, 6.763, 7.086], [13.332, 5.514, 4.922], [11.021, 12.191, 3.332], [7.938, 5.017, 3.266], [4.963, 6.976, 4.136]], "Sb": [[6.265, 0.273, 6.075], [5.881, 6.1, 11.364], [4.842, 8.909, 5.821], [12.231, 0.735, 3.409], [11.619, 13.08, 10.189], [5.493, 12.86, 1.451], [3.261, 4.367, 3.317], [7.904, 1.774, 12.264], [1.665, 2.757, 13.46], [2.77, 3.732, 6.194]]}}, "run_times": ["melt and quench on a learned NEP in LAMMPS, and an anneal on PET-MAD-S 1.6, 6 runs (96 to 104 atoms): 959 to 1,275 s each on 4 vCPUs (AMD EPYC).", "r²SCAN+rVV10 relaxation in VASP, 6 runs (96 to 104 atoms): 670 to 1,563 s each on 16 vCPUs (AMD EPYC, Intel Xeon).", "r²SCAN response to a field in VASP, 4 runs (96 to 104 atoms): 1,058 to 2,981 s each on 16 vCPUs (AMD EPYC, Intel Xeon).", "r²SCAN+rVV10 force constants in VASP, 3 runs (96 to 104 atoms): 518 to 879 s each on 16 vCPUs (AMD EPYC, Intel Xeon).", "r²SCAN+rVV10 elastic constants in VASP, 6 runs (96 to 104 atoms): 636 to 1,156 s each on 16 vCPUs (AMD EPYC, Intel Xeon).", "HSE06 levels in VASP, 4 runs (96 to 104 atoms): 107 to 176 s each on 16 vCPUs (AMD EPYC, Intel Xeon).", "r²SCAN optical spectrum in VASP, 4 runs (96 to 104 atoms): 439 to 710 s each on 16 vCPUs (AMD EPYC, Intel Xeon).", "r²SCAN+rVV10 force constants in VASP, with no result: 514 s on 16 vCPUs (AMD EPYC)."]}